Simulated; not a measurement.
{"formula": "LaGa2Sn2", "space_group": "Cmcm", "property": "Bader charges", "method": {"name": "r²SCAN, with Bader's analysis of the density", "program": "our DFT code", "known_error": "In our tests on over 100 crystals, our DFT code's and VASP's mean charges of an element differed by 0.01 e in the median, and by about 0.3 e at most, in perchlorates, where our DFT code's match a calculation with all the electrons."}, "notes": ["Sites are numbered by element in the order of the structure's list, and are given only where an element's atoms differ by 0.05 e or more.", "A Bader charge is not an oxidation state: in a salt it's usually smaller, and in an alloy it also counts how the atoms share the space.", "Our own script averages the atoms' charges, and gives any maximum of the density on a bond between two like atoms of a non-metal or metalloid to those atoms.", "Electrons between the atoms, as in an electride, count as an atom's unless the density has a maximum there.", "The values leave out spin–orbit coupling.", "The remaining notes are on the crystal's structure and ground state.", "r²SCAN puts grey tin, the reference for Sn, about 0.1 eV per atom too far below white tin, the metal (against the real difference in Mehl et al., arXiv:2010.07168). So a metal's formation energy can be about 0.1 eV too high for each Sn atom, as our fit to measured intermetallics also finds, with a wide scatter. That changes its energy above the hull only where elemental Sn is a competing phase."], "structure": {"cell": {"a": 4.713, "b": 21.826, "c": 4.721}, "sites": [["La", "4c", 0, 0.1347, 0.25], ["Ga", "4c", 0, 0.5347, 0.25], ["Ga", "4c", 0, 0.9731, 0.25], ["Sn", "4c", 0, 0.3832, 0.25], ["Sn", "4c", 0, 0.7509, 0.25]], "relaxed_in": "r²SCAN", "starting_structure": "a calculated one from the Alexandria database"}, "values": {"mean_charges_e": {"La": 1.34, "Ga": -0.23, "Sn": -0.44}, "charges_of_unlike_sites_e": {"Sn1": -0.36, "Sn2": -0.53}, "mean_basin_volumes_Å3": {"La": 23.2, "Ga": 18.8, "Sn": 30.3}}, "ground_state": {"method": "r²SCAN", "program": "our DFT code", "energy_above_hull_meV_per_atom": 119, "magnetic_order": "none"}, "run_times": {"this_property": ["Our DFT code, r²SCAN single point with Bader charges (10 atoms, 432 k-points): 40 s on 4 vCPUs (AMD EPYC)."]}}